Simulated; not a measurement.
{"formula": "MgAg7In2Sn2", "space_group": "I4/mmm", "property": "plasma frequency and Fermi velocity", "method": {"name": "r²SCAN", "program": "The DFT code and BoltzTraP2 26.3.1", "known_error": "In our tests on 28 metals, its plasma frequencies missed the measured ones by 13% in the median and were mostly too high, most of all in the magnets Fe and FeSn, at 1.7 and 2.6 times the measured."}, "notes": ["BoltzTraP2 interpolated the bands from 14688 irreducible k-points. The sums over the Fermi surface are at 300 K, without spin–orbit coupling. The plasma frequency is Drude's, unscreened. All electrons are taken to have one mean free path λ, which isn't calculated. Correlations that make electrons heavier are left out.", "The remaining notes are on the crystal's structure and ground state.", "r²SCAN puts grey tin, the reference for Sn, about 0.1 eV per atom too far below white tin, the metal (against the real difference in Mehl et al., arXiv:2010.07168). So a metal's formation energy can be about 0.1 eV too high for each Sn atom, as our fit to measured intermetallics also finds, with a wide scatter. That changes its energy above the hull only where elemental Sn is a competing phase."], "values": {"plasma_frequency_eV": 5.78, "rms_fermi_velocity_1e5_m_per_s": 8.83, "resistivity_times_mean_free_path_1e-16_ohm_m2": 13.7, "lowest_plasma_frequency_eV": 4.38, "highest_plasma_frequency_eV": 6.36, "resistivity_times_mean_free_path_along_best_axis_1e-16_ohm_m2": 11.6, "resistivity_times_mean_free_path_along_worst_axis_1e-16_ohm_m2": 21.5}, "structure": {"cell": {"a": 3.979, "c": 31.406}, "sites": [["Mg", "2a", 0, 0, 0], ["Ag", "2b", 0, 0, 0.5], ["Ag", "4e", 0, 0, 0.2707], ["Ag", "8g", 0, 0.5, 0.0689], ["In", "4e", 0, 0, 0.3623], ["Sn", "4e", 0, 0, 0.1821]], "relaxed_in": "r²SCAN", "starting_structure": "a calculated one from the Alexandria database"}, "ground_state": {"method": "r²SCAN", "program": "dft", "energy_above_hull_meV_per_atom": 123, "magnetic_order": "none"}, "notes_on_the_results": {"notes": ["The plasma frequency is 6.36 eV in the ab plane and 4.38 along c, with a root mean square of 5.78. On their own k-mesh, these sums have 0.34 states per eV and atom at the Fermi level.", "The resistivity times λ is 11.6 × 10⁻¹⁶ Ω m² in the ab plane and 21.5 along c, with a harmonic mean of 13.7.", "The remaining notes are on the crystal's structure and ground state.", "The crystal's relaxation began in space group C2/m with 12 atoms in the primitive cell, and ended within 0.03 Å of the higher symmetry of space group I4/mmm."]}, "run_times": {"this_property": ["r²SCAN single point with band energies, 36 runs (12 atoms, 192 k-points): from 16 s (bands at 320 k-points) to 1.9 min (bands at 816 k-points) on 16 vCPUs, summing to 35 min.", "BoltzTraP2, band interpolation and Boltzmann transport, 4 runs (12 atoms, 10 bands): from 11 s (82 irreducible k-points) to 40 s (1,944 irreducible k-points) on 4 vCPUs (AMD EPYC), summing to 90 s.", "BoltzTraP2, band interpolation and Boltzmann transport, 2 runs (12 atoms, 10 bands): 81 s (5,373 irreducible k-points) and 12 min (14,688 irreducible k-points) on 32 vCPUs (Intel Xeon).", "Together these used 17 vCPU-hours."]}}